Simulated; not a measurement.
{"formula": "BaSrZn2O2Se2", "space_group": "P3m1", "property": "relaxed structure and formation energy", "method": {"name": "r²SCAN", "program": "dft", "known_error": "On compounds other than oxides and halides in our tests, it missed measured formation enthalpies by 0.06 eV per atom and volumes by 1.6% on average. Its competing phases and elements may have used any of our builds. Put on one zero, their energies agreed within 0.13 meV per atom in nine of ten, but about one magnetic run in fifty ended in another state."}, "notes": ["A learned potential took the relaxation's first steps, and DFT finished it. No distortion of lower symmetry was looked for, except any that an order of spins or orbitals brings, so the crystal may be unstable against one.", "The hull is built from a list of measured and predicted phases of these elements, in the same method. Most of those were relaxed by a learned potential and then loosely by DFT, which in a few left the potential's cell as it was.", "A label such as Zn1 counts that element's sites, in the structure's order.", "Our list of phases has no other structure of this formula, so none was compared.", "The gap in r²SCAN is typically 20 to 30% too narrow, by our tests."], "structure": {"cell": {"a": 4.091, "c": 12.048}, "sites": [["Ba", "1a", 0, 0, 0], ["Sr", "1b", "1/3", "2/3", 0.4996], ["Zn", "1c", "2/3", "1/3", 0.2891], ["Zn", "1c", "2/3", "1/3", 0.7716], ["O", "1c", "2/3", "1/3", 0.4456], ["O", "1c", "2/3", "1/3", 0.9285], ["Se", "1a", 0, 0, 0.6974], ["Se", "1b", "1/3", "2/3", 0.2145]], "relaxed_in": "r²SCAN", "before_relaxation": {"source": "a calculated one from the Open Quantum Materials Database", "space_group": "P3m1", "cell": {"a": 4.095, "c": 12.085}, "sites": [["Ba", "1a", 0, 0, 0], ["Sr", "1b", "1/3", "2/3", 0.4977], ["Zn", "1c", "2/3", "1/3", 0.2869], ["Zn", "1c", "2/3", "1/3", 0.7688], ["O", "1c", "2/3", "1/3", 0.445], ["O", "1c", "2/3", "1/3", 0.9273], ["Se", "1a", 0, 0, 0.6933], ["Se", "1b", "1/3", "2/3", 0.2109]]}}, "values": {"formation_energy_eV_per_atom": -1.985, "energy_above_hull_meV_per_atom": 24, "cohesive_energy_eV_per_atom": 4.17, "band_gap_eV": 2.59, "gap_is_direct": true, "least_direct_gap_eV": 2.59, "density_g_per_cm3": 5.19, "volume_Å3_per_atom": 21.82, "magnetic_order": "none", "dimensions_of_bonding": 3, "is_polar": true, "nearest_neighbours_Å": {"Zn–O": 1.89, "Sr–O": 2.45, "Ba–O": 2.51, "Zn–Se": 2.53}, "neighbours": {"Ba": "3 O at 2.51 Å and 3 Se at 3.50 Å [1 more Se at 3.65 Å]", "Sr": "3 O at 2.45 Å and 4 Se (3 at 3.36 and 1 at 3.43 Å)", "Zn1 and Zn2": "1 O at 1.89 Å and 3 Se at 2.53 Å [ZnOSe₃ tetrahedron]", "O1": "1 Zn at 1.89 Å and 3 Sr at 2.45 Å", "O2": "1 Zn at 1.89 Å and 3 Ba at 2.51 Å", "Se1": "3 Zn at 2.53 Å and 3 Sr at 3.36 Å", "Se2": "3 Zn at 2.53 Å and 3 Ba at 3.50 Å"}, "shortest_distances_of_other_pairs_Å": {"Sr–Zn": 3.46, "Ba–Zn": 3.63}, "lowest_mixture_of_other_formulas": [{"formula": "ZnO", "space_group": "P6_3mc", "share_of_atoms": 0.5, "formation_energy_eV_per_atom": -1.636, "structure_is_from": "the Materials Project"}, {"formula": "BaSe", "space_group": "Fm-3m", "share_of_atoms": 0.25, "formation_energy_eV_per_atom": -2.389, "structure_is_from": "the Materials Project"}, {"formula": "SrSe", "space_group": "Fm-3m", "share_of_atoms": 0.25, "formation_energy_eV_per_atom": -2.376, "structure_is_from": "the Materials Project"}], "energy_above_that_mixture_meV_per_atom": 24}, "notes_on_the_results": {"notes": ["Through its 3 O and 3 Se, Ba shares edges with 6 Ba and 3 Zn, and corners with 3 Sr and 6 Zn. Through its 3 O and 4 Se, Sr shares edges with 6 Sr and 6 Zn, and corners with 3 Ba and 3 Zn. Through its 1 O and 3 Se, Zn1 shares edges with 3 Ba and 3 Sr, and corners with 3 Ba and 6 Zn (Zn–Se–Zn 108°). Through its 1 O and 3 Se, Zn2 shares edges with 3 Sr, and corners with 3 Ba, 3 Sr and 6 Zn (Zn–Se–Zn 108°).", "The formation energy is relative to bcc Ba, fcc Sr (ferromagnetic in r²SCAN, unlike the real metal; the moments lower that metal by about 8 meV per Sr atom), hcp Zn, O₂ molecules and trigonal Se.", "No moments survive from a start with parallel spins.", "The band gap is direct, at Γ."]}, "run_times": {"relaxation_and_ground_state": ["The learned potential PET-MAD, first guess at the structure, which DFT may not use (8 atoms): 11 s on 4 vCPUs (AMD EPYC).", "r²SCAN single point, 2 runs (8 atoms): 12 s (72 k-points, spin-polarised) and 12 s (225 k-points) on 4 vCPUs (AMD EPYC).", "r²SCAN relaxation (8 atoms, 72 k-points, 5 steps): 16 s on 4 vCPUs (AMD EPYC).", "r²SCAN single point with band energies, 2 runs (8 atoms, 72 k-points): 10 s (bands at 4 k-points) and 22 s (bands at 57 k-points) on 4 vCPUs (AMD EPYC).", "Together these used 5.5 vCPU-minutes."]}}